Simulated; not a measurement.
{"formula": "C16H14BrNO4", "space_group": "P2_1", "property": "orbital make-up of the electronic states", "method": {"name": "r²SCAN+rVV10, with Löwdin's projections of the states", "program": "our DFT code", "known_error": "In our tests on 61 crystals, our DFT code and VASP agreed within 0.05 eV on a centre and 1 point on a share nine times in ten, but another choice of orbitals often changes a share by 10 to 60% of itself, and typically moves a centre by 0.1 eV, or by 0.3 for an early metal's d and 0.7 for a metal's p."}, "notes": ["Our DFT code projects the states on free atoms' orbitals, made orthogonal by Löwdin's method, and our own script averages over energy, so counts and shares are approximate.", "A shell's centre is the mean energy of the middle 80% of its filled states, over all its element's atoms, and its marks are the means around their 10% and 90% points. Its count includes its share of the bonds, so a formally empty shell has one too.", "Energies are from the valence-band top, and states are counted down to −12 eV. A shell may have gaps between its marks, so its centre is a mean and needn't be a level. Weight in a distant band can pull a mark far out, and the centre too.", "The shares of the highest filled and the lowest empty state are means over any states that are degenerate with them. Those within 0.3 eV can differ, since a flatter band nearby can outweigh that state.", "The rest of the states lies in shells that aren't named, such as most elements' outer s, or in no orbital, as between the atoms.", "These states are calculated without spin–orbit coupling, which would split Br 4p.", "The remaining notes are on the crystal's structure and ground state.", "In a crystal of molecules, the gap in r²SCAN+rVV10 was typically 35 to 45% narrower than by G₀W₀ in our tests."], "caution": "Some of these results are doubtful; see the notes after them.", "structure": {"cell": {"a": 11.5, "b": 5.468, "c": 11.622, "beta": 111.25}, "sites": [["C", "2a", 0.0204, 0.0011, 0.38], ["C", "2a", 0.0158, 0.8277, 0.2747], ["C", "2a", 0.1098, 0.9064, 0.2187], ["C", "2a", 0.1465, 0, 0.483], ["C", "2a", 0.1983, 0.6349, 0.3741], ["C", "2a", 0.2268, 0.7676, 0.4999], ["C", "2a", 0.2182, 0.7974, 0.278], ["C", "2a", 0.244, 0.7691, 0.8886], ["C", "2a", 0.2746, 0.5588, 0.9608], ["C", "2a", 0.2918, 0.8065, 0.796], ["C", "2a", 0.3518, 0.3837, 0.9386], ["C", "2a", 0.3691, 0.6313, 0.7733], ["C", "2a", 0.3981, 0.4195, 0.8447], ["C", "2a", 0.4179, 0.0103, 0.551], ["C", "2a", 0.43, 0.6747, 0.68], ["C", "2a", 0.4545, 0.3435, 0.2671], ["H", "2a", -0.0036, 0.1897, 0.3495], ["H", "2a", 0.0466, 0.4323, 0.5802], ["H", "2a", 0.0792, 0.3019, 0.7908], ["H", "2a", 0.1928, 0.6411, 0.5538], ["H", "2a", 0.1823, 0.9038, 0.9046], ["H", "2a", 0.2369, 0.531, 0.0329], ["H", "2a", 0.2459, 0.4588, 0.3883], ["H", "2a", 0.2686, 0.9717, 0.7405], ["H", "2a", 0.3071, 0.8271, 0.2691], ["H", "2a", 0.3753, 0.2173, 0.9929], ["H", "2a", 0.3676, 0.2497, 0.2563], ["H", "2a", 0.4573, 0.282, 0.8266], ["H", "2a", 0.4562, 0.4993, 0.651], ["H", "2a", 0.4496, 0.4253, 0.18], ["O", "2a", 0.0656, 0.5976, 0.3286], ["O", "2a", 0.1817, 0.1711, 0.5538], ["O", "2a", 0.3842, 0.149, 0.4636], ["O", "2a", 0.4715, 0.5376, 0.355], ["N", "2a", 0.3556, 0.8152, 0.5719], ["Br", "2a", 0.0758, 0.1564, 0.1004]], "relaxed_in": "r²SCAN+rVV10", "starting_structure": "a measured one from the Crystallography Open Database"}, "values": {"filled_shells": {"C 2p": {"electrons_per_atom": 2.7, "centre_eV": -5.08, "lower_mark_eV": -9.3, "upper_mark_eV": -1.2}, "H 1s": {"electrons_per_atom": 0.7, "centre_eV": -5.62, "lower_mark_eV": -9.6, "upper_mark_eV": -2.5}, "O 2p": {"electrons_per_atom": 4.5, "centre_eV": -3.75, "lower_mark_eV": -7.8, "upper_mark_eV": -0.8}, "N 2p": {"electrons_per_atom": 3.5, "centre_eV": -5.13, "lower_mark_eV": -10.8, "upper_mark_eV": -0.3}, "Br 4p": {"electrons_per_atom": 5.0, "centre_eV": -2.6, "lower_mark_eV": -5.9, "upper_mark_eV": -0.8}}, "shares_within_0.3_eV_of_the_valence_band_top_percent": {"C 2p": 40, "O 2p": 22, "N 2p": 20, "Br 4p": 9, "H 1s": 6, "the rest": 3}, "shares_within_0.3_eV_of_the_conduction_band_bottom_percent": {"C 2p": 59, "O 2p": 25, "H 1s": 9, "the rest": 7}, "shares_of_the_highest_filled_state_percent": {"C 2p": 45, "O 2p": 18, "N 2p": 15, "Br 4p": 14, "H 1s": 5, "the rest": 3}, "shares_of_the_lowest_empty_state_percent": {"C 2p": 58, "O 2p": 25, "H 1s": 10, "the rest": 7}}, "ground_state": {"method": "r²SCAN+rVV10", "program": "our DFT code", "energy_above_hull_meV_per_atom": 285, "magnetic_order": "none"}, "notes_on_the_results": {"notes": ["What a shell has below the lowest energy that is counted, as in the 2s bands of N, O and F, is left out, so its count can be short. That limit may run through a band here, so the marks and centres of N 2p may depend on it."]}, "run_times": {"this_property": ["Our DFT code, r²SCAN+rVV10 single point with density of states (72 atoms, 45 k-points, 300-point k-mesh for the density of states): 6.2 min on 16 vCPUs (Intel Xeon)."]}}